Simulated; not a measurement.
{"formula": "MgAl2C2", "space_group": "P-3m1", "property": "surface energy and band edges", "of": {"face": "(0 0 0 1)", "termination": "Al, with C at 0.46 Å beneath it as cut"}, "method": {"name": "r²SCAN on a slab, with HSE06 for the band edges that are marked so", "program": "dft", "known_error": "In our tests on ten faces, ionisation energies were on average 0.4 eV off in HSE06 and 0.8 in r²SCAN, and up to 1.1 and 1.7 too low (MgO), and seven faces' affinities 0.3 and 0.4 eV off on average, and up to 0.9 and 1.2; the surface energy is untested."}, "notes": ["The cut breaks 20.3 Al–C (2.19 Å) bonds per nm², for the two new faces together.", "The slab is bare and stoichiometric. A learned potential (PET-OMat) chose its cut and starting positions, from which r²SCAN relaxed it, with its middle held. A reconstruction may have been missed.", "The remaining notes are on the crystal's structure and ground state.", "The gap in r²SCAN is typically 20 to 30% too narrow, by our tests."], "values": {"surface_energy_J_per_m2": 1.36, "ionisation_energy_eV": 3.83, "electron_affinity_eV": 1.71, "ionisation_energy_hse06_eV": 4.03, "electron_affinity_hse06_eV": 1.53, "gap_at_face_eV": 2.12, "tensile_surface_stress_averaged_over_directions_N_per_m": 3.7, "outer_atoms_move_out_from_slab_middle_A": {"Al": -0.02}}, "structure": {"cell": {"a": 3.373, "c": 5.785}, "sites": [["Mg", "1a", 0, 0, 0], ["Al", "2d", "1/3", "2/3", 0.3506], ["C", "2d", "1/3", "2/3", 0.7296]], "relaxed_in": "r²SCAN", "starting_structure": "a measured one from the Crystallography Open Database", "slab": {"atoms": 20, "thickness_A": 23.1, "surface_cell": {"a": 3.37, "b": 3.37, "gamma": 120.0}}}, "ground_state": {"method": "r²SCAN", "program": "dft", "energy_above_hull_meV_per_atom": 0, "magnetic_order": "none"}, "run_times": {"this_property": ["The learned potential PET-OMat, first guess at the structure, which DFT may not use (5 atoms): 9 s on 4 vCPUs (AMD EPYC).", "The learned potential PET-OMat, screening and relaxations of candidate slabs, 3 runs (at most 128 atoms): from 32 s (1 face) to 3.7 min (12 faces) on 16 vCPUs, summing to 5.0 min.", "r²SCAN relaxation in a fixed cell, 2 runs (25 k-points, cell with vacuum): 8 s (15 atoms, 4 steps) and 9 s (20 atoms, 2 steps) on 4 vCPUs (AMD EPYC).", "r²SCAN relaxation in a fixed cell, 4 runs (cell with vacuum): from 10 s (30 atoms, 15 k-points, 5 steps) to 21 s (70 atoms, 9 k-points, 6 steps) on 16 vCPUs (AMD EPYC), summing to 55 s.", "r²SCAN single point, 8 runs: from 5 s (5 atoms, 180 k-points) to 18 s (30 atoms, 18 k-points, cell with vacuum) on 4 vCPUs (AMD EPYC), summing to 76 s.", "r²SCAN single point, 4 runs (cell with vacuum): from 7 s (40 atoms, 18 k-points) to 18 s (70 atoms, 12 k-points) on 16 vCPUs (AMD EPYC), summing to 46 s.", "r²SCAN single point with band energies, 3 runs: from 4 s (5 atoms, 144 k-points, bands at 1 k-point) to 12 s (20 atoms, 36 k-points, bands at 19 k-points, cell with vacuum) on 4 vCPUs (AMD EPYC), summing to 22 s.", "r²SCAN single point with band energies, 2 runs (cell with vacuum): 16 s (40 atoms, 18 k-points, bands at 31 k-points) and 43 s (70 atoms, 12 k-points, bands at 29 k-points) on 16 vCPUs (AMD EPYC).", "HSE06 single point with band energies (5 atoms, 196 k-points, bands at 3 k-points): 6 s on 16 vCPUs (AMD EPYC).", "HSE06 single point, 3 runs (cell with vacuum): from 11 s (15 atoms, 16 k-points) to 4.6 min (50 atoms, 6 k-points) on 16 vCPUs (AMD EPYC), summing to 6.8 min.", "Together these used 4.0 vCPU-hours.", "These runs were for 3 cuts of its faces together."]}}